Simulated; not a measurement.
{"formula": "K3Bi3UTe8", "space_group": "R-3m", "property": "Bader charges", "method": {"name": "r²SCAN+rVV10, with Bader's analysis of the density", "program": "our DFT code", "known_error": "In our tests on over 100 crystals, our DFT code's and VASP's mean charges of an element differed by 0.01 e in the median, and by about 0.3 e at most, in perchlorates, where our DFT code's match a calculation with all the electrons."}, "notes": ["A Bader charge is not an oxidation state: in a salt it's usually smaller, and in an alloy it also counts how the atoms share the space.", "Our own script averages the atoms' charges, and gives any maximum of the density on a bond between two like atoms of a non-metal or metalloid to those atoms.", "The values leave out spin–orbit coupling.", "The remaining notes are on the crystal's structure and ground state.", "A partly filled 5f shell has several states in r²SCAN, and a calculation can end in one that is up to 0.1 eV per atom above the lowest, with another gap and another ranking of the magnetic orders.", "The ground state's moments on uranium are the spins alone, without the orbital moments that spin–orbit coupling brings. The real moments on uranium, and their order, may be quite different, or they may vanish.", "The ground state's band edges weren't searched for again with spin–orbit coupling, so its gap with that may be too wide. The ground state's two gaps alone don't show whether spin–orbit coupling has inverted the bands.", "With moments on an open 5f shell, the gap in r²SCAN+rVV10 was typically one to two thirds of HSE06's in our tests, both without spin–orbit coupling, which may narrow them.", "With spin–orbit coupling a gap in r²SCAN+rVV10 is usually too narrow, unless the bands are inverted, so it needn't be nearer the real one than the gap without.", "r²SCAN+rVV10 can choose the wrong magnetic order, or give one to a crystal that really has none."], "caution": "The crystal's structure or ground state is in some doubt; see the notes after the results.", "structure": {"cell": {"a": 8.979, "c": 24.775}, "sites": [["K", "9d", 0.5, 0, 0.5], ["Bi", "9e", 0.5, 0, 0], ["U", "3a", 0, 0, 0], ["Te", "6c", 0, 0, 0.2615], ["Te", "18h", 0.1643, 0.8357, 0.0704]], "relaxed_in": "r²SCAN+rVV10", "starting_structure": "a calculated one from the Alexandria database"}, "values": {"mean_charges_e": {"K": 0.8, "Bi": 0.9, "U": 1.8, "Te": -0.86}, "mean_basin_volumes_Å3": {"K": 23.1, "Bi": 26.4, "U": 23.1, "Te": 49.2}}, "ground_state": {"method": "r²SCAN+rVV10", "program": "our DFT code", "energy_above_hull_meV_per_atom": 32, "magnetic_order": "antiferromagnetic", "kind_of_order_is_decided_in_this_method": false}, "notes_on_the_results": {"notes": ["The basins leave out 2% of the cell, where the density is under 0.001 electrons per bohr³.", "The remaining notes are on the crystal's structure and ground state.", "The magnetic order is undecided, since the lowest states are too close to rank with confidence.", "The gap depends on the order: in r²SCAN+rVV10 and on the same k-points, another state, with a net moment of 2.0 μB per formula unit, has a gap that is 0.12 eV narrower.", "In its magnetic order, a distortion strains the crystal by up to 0.4%, which is averaged out in the structure that is given."]}, "run_times": {"this_property": ["Our DFT code, r²SCAN+rVV10 single point with Bader charges (30 atoms, 36 k-points, spin-polarised): 8.7 min on 16 vCPUs (Intel Xeon)."]}}